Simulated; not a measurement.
{"formula": "SrNb2O6", "space_group": "C2/m", "property": "Seebeck coefficient against doping and temperature", "of": {"carriers": "holes"}, "method": {"name": "Boltzmann equation at a constant relaxation time, on r²SCAN's bands with spin–orbit coupling", "program": "The DFT code and BoltzTraP2 26.3.1", "known_error": "In our only tests with gaps over 1 eV in r²SCAN, on three oxides and TiCoSb, whose gaps reach 2.2 eV, it fell short of all 14 measured coefficients, typically by a third."}, "notes": ["BoltzTraP2 interpolated the bands from 378 k-points that symmetry leaves distinct, and misses further points near the edges by about 2 meV.", "Each mass is that of one parabolic band with as many holes and the same conductivity or Seebeck coefficient.", "The values without an axis are for grains of all orientations side by side. In so low a symmetry the axes are the conductivity's principal ones, which are found anew at each doping and temperature.", "While one sign of carrier conducts, the coefficient depends on how the relaxation time changes with energy, and not on its length. The second set of values has scattering in proportion to the density of states, which in doped crystals missed measurements by more, nearly always falling short, and sometimes had the wrong sign.", "Doping only moves the Fermi level in the static crystal's bands, which is crude at 10²¹ per cm³. Phonon drag and polarons are left out, and whether the crystal can be so doped or so heated isn't calculated.", "The remaining notes are on the crystal's structure and ground state.", "In a wide-gap oxide of Ti, V, Nb, Ta, Mo or W, the gap in r²SCAN is typically 0 to 15% below the measured edge of absorption, by our tests."], "caution": "Some of these results are doubtful; see the notes after them.", "values": {"net_doping_per_cm3": [1e+18, 1e+19, 1e+20, 1e+21], "seebeck_coefficient_microvolt_per_K": {"300 K": [701, 504, 314, 158], "600 K": [819, 620, 423, 232], "900 K": [865, 667, 469, 273]}, "seebeck_coefficient_with_scattering_by_density_of_states_microvolt_per_K": {"300 K": [582, 385, 193, 46], "600 K": [718, 520, 324, 143], "900 K": [792, 593, 396, 206]}, "seebeck_coefficient_by_axis_microvolt_per_K": {"best conducting": {"300 K": [700, 502, 313, 157], "600 K": [815, 616, 419, 227], "900 K": [854, 656, 457, 260]}, "second": {"300 K": [682, 484, 292, 135], "600 K": [799, 601, 403, 215], "900 K": [853, 655, 457, 262]}, "third": {"300 K": [817, 619, 423, 226], "600 K": [878, 679, 481, 282], "900 K": [915, 717, 518, 320]}}, "conductivity_over_relaxation_time_1e18_per_ohm_m_s": {"300 K": [0.012, 0.12, 1.2, 9.1], "600 K": [0.007, 0.07, 0.7, 6.4], "900 K": [0.0052, 0.052, 0.52, 4.9]}, "conductivity_over_relaxation_time_by_axis_1e18_per_ohm_m_s": {"best conducting": {"300 K": [0.019, 0.19, 1.8, 14], "600 K": [0.011, 0.11, 1.1, 9.9], "900 K": [0.0078, 0.078, 0.78, 7.4]}, "second": {"300 K": [0.014, 0.14, 1.4, 9.5], "600 K": [0.007, 0.07, 0.69, 6.1], "900 K": [0.0048, 0.048, 0.48, 4.5]}, "third": {"300 K": [0.0027, 0.027, 0.28, 3.4], "600 K": [0.0031, 0.031, 0.31, 3.2], "900 K": [0.003, 0.03, 0.3, 3.0]}}, "fermi_level_below_the_valence_band_top_eV": {"300 K": [-0.14, -0.08, -0.02, 0.05], "600 K": [-0.37, -0.25, -0.13, 0.0], "900 K": [-0.61, -0.43, -0.25, -0.07]}, "conductivity_mass_in_electron_masses": {"300 K": [2.3, 2.4, 2.4, 3.1], "600 K": [4.0, 4.0, 4.0, 4.4], "900 K": [5.4, 5.4, 5.4, 5.7]}, "seebeck_mass_in_electron_masses": {"300 K": [5.0, 5.0, 5.3, 6.6], "600 K": [6.2, 6.2, 6.2, 6.3], "900 K": [5.9, 5.9, 5.9, 5.9]}, "highest_power_factor_over_relaxation_time_1e10_W_per_m_K2_s": {"300 K": 23, "600 K": 34, "900 K": 37}, "doping_at_that_power_factor_per_cm3": {"300 K": 1e+21, "600 K": 1e+21, "900 K": 1e+21}, "seebeck_coefficient_at_that_power_factor_microvolt_per_K": {"300 K": 158, "600 K": 232, "900 K": 273}, "gap_of_these_bands_eV": 4.12}, "structure": {"cell": {"a": 9.989, "b": 3.868, "c": 7.539, "beta": 114.58}, "sites": [["Sr", "2a", 0, 0, 0], ["Nb", "4i", 0.1776, 0, 0.6214], ["O", "4i", 0.0153, 0, 0.6775], ["O", "4i", 0.3, 0, 0.4342], ["O", "4i", 0.3266, 0, 0.8626]], "relaxed_in": "r²SCAN", "starting_structure": "a calculated one from the Alexandria database"}, "ground_state": {"method": "r²SCAN", "program": "dft", "energy_above_hull_meV_per_atom": 23, "magnetic_order": "none"}, "notes_on_the_results": {"notes": ["The bands have a gap of 4.12 eV, against a gap of 4.12 eV without spin–orbit coupling.", "Within 0.3 eV of their top, the valence bands have maxima at the zone-boundary point k = (1, 0, 0) (one valley), at a point near k = (0.01, 0.51, −0.5) (2 valleys, 0.06 eV lower), at the zone-boundary point k = (0.5, 0.5, 0) (2 valleys, 0.11 eV lower) and at a point near k = (0.33, 0.48, −0.24) (4 valleys, 0.27 eV lower). Here k is in the reciprocal axes of the conventional cell. Valleys with a barrier of under 15 meV between them count as one.", "The highest power factor is sought among the dopings of 10¹⁷ to 10²¹ per cm³ that give the coefficient the carriers' own sign, and leave the Fermi level within 0.5 eV of the gap. At 300, 600 and 900 K it is still rising at one of those limits.", "The remaining notes are on the crystal's structure and ground state.", "The crystal lies 23 meV per atom above another structure of this formula, a measured one (COD 1530911) in space group P2_1/c."]}, "run_times": {"this_property": ["r²SCAN+SOC single point with band energies, 3 runs (9 atoms, 72 k-points): from 13 s (bands at 85 k-points) to 25 s (bands at 243 k-points) on 16 vCPUs (AMD EPYC), summing to 55 s.", "BoltzTraP2, band interpolation and Boltzmann transport (9 atoms, 12 bands, 378 irreducible k-points): 8 s on 4 vCPUs (AMD EPYC).", "BoltzTraP2, band interpolation and search for valleys (9 atoms, 12 bands, 378 irreducible k-points): 5 s on 4 vCPUs (AMD EPYC).", "Together these used 16 vCPU-minutes."]}}